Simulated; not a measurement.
{"formula": "V4GeSiC2", "space_group": "P-6m2", "property": "plasma frequency and Fermi velocity", "method": {"name": "r²SCAN", "program": "The DFT code and BoltzTraP2 26.3.1", "known_error": "In our tests on 28 metals, its plasma frequencies missed the measured ones by 13% in the median and were mostly too high, most of all in the magnets Fe and FeSn, at 1.7 and 2.6 times the measured."}, "notes": ["BoltzTraP2 interpolated the bands from 208 irreducible k-points. The sums over the Fermi surface are at 300 K, without spin–orbit coupling. The plasma frequency is Drude's, unscreened. All electrons are taken to have one mean free path λ, which isn't calculated. Correlations that make electrons heavier are left out."], "structure": {"cell": {"a": 2.975, "c": 11.957}, "sites": [["V", "2g", 0, 0, 0.3452], ["V", "2h", "1/3", "2/3", 0.1629], ["Ge", "1a", 0, 0, 0], ["Si", "1d", "1/3", "2/3", 0.5], ["C", "2i", "2/3", "1/3", 0.2531]], "relaxed_in": "r²SCAN", "starting_structure": "a calculated one from the Open Quantum Materials Database"}, "values": {"plasma_frequency_eV": 3.73, "rms_fermi_velocity_1e5_m_per_s": 3.25, "resistivity_times_mean_free_path_1e-16_ohm_m2": 13.4, "lowest_plasma_frequency_eV": 3.45, "highest_plasma_frequency_eV": 3.86, "resistivity_times_mean_free_path_along_best_axis_1e-16_ohm_m2": 12.8, "resistivity_times_mean_free_path_along_worst_axis_1e-16_ohm_m2": 14.7}, "ground_state": {"method": "r²SCAN", "program": "dft", "energy_above_hull_meV_per_atom": 32, "magnetic_order": "none"}, "notes_on_the_results": {"notes": ["The plasma frequency is 3.86 eV in the ab plane and 3.45 along c, with a root mean square of 3.73. On their own k-mesh, these sums have 0.58 states per eV and atom at the Fermi level.", "The resistivity times λ is 12.8 × 10⁻¹⁶ Ω m² in the ab plane and 14.7 along c, with a harmonic mean of 13.4."]}, "run_times": {"this_property": ["r²SCAN single point with band energies, 2 runs (8 atoms, 676 k-points): 17 s (bands at 90 k-points) and 20 s (bands at 208 k-points) on 4 vCPUs (AMD EPYC).", "r²SCAN single point with band energies (8 atoms, 676 k-points, bands at 320 k-points): 11 s on 16 vCPUs (AMD EPYC).", "BoltzTraP2, band interpolation and Boltzmann transport, 2 runs (8 atoms, 6 bands): 5 s (90 irreducible k-points) and 5 s (208 irreducible k-points) on 4 vCPUs (AMD EPYC).", "Together these used 6.1 vCPU-minutes."]}}